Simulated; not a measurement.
{"formula": "Sr4CrMoO8", "space_group": "C2/m", "property": "quasiparticle band gap", "method": {"name": "G₀W₀ from r²SCAN, without phonons or spin–orbit coupling, but for the values that name the coupling", "program": "VASP 6.6.1", "known_error": "In our tests on 16 magnetic insulators of 3d metals, G₀W₀ from r²SCAN missed the measured gap, mostly an optical one, by 0.35 eV on average and by 1.1 at worst, and was usually too narrow."}, "notes": ["Whether the gap is direct is judged in the zone of the magnetic cell, which is twice as large as the crystal's primitive cell and folds its bands.", "VASP gives the quasiparticle levels, in the ground state's magnetic order, and our own scripts extrapolate them in k-points and basis and interpolate them between k-points.", "The remaining notes are on the crystal's structure and ground state.", "The gap in r²SCAN+U may be too narrow, but a U on Mo or W can also open a gap in a crystal that is really a metal.", "r²SCAN+U can choose the wrong magnetic order, or give one to a crystal that really has none."], "caution": "Some of these results are doubtful; see the notes after them.", "values": {"band_gap_eV": 1.64, "gap_type": "direct, or nearly so", "least_direct_gap_eV": 1.64, "numerical_error_eV": 0.17, "band_gap_with_spin_orbit_eV": 1.62, "band_gap_in_r²SCAN_eV": 0.56, "quasiparticle_weight_at_valence_top": 0.73, "quasiparticle_weight_at_conduction_bottom": 0.73}, "structure": {"cell": {"a": 5.483, "b": 12.734, "c": 5.48, "beta": 91.37}, "sites": [["Sr", "4g", 0, 0.3512, 0], ["Sr", "4h", 0, 0.1462, 0.5], ["Cr", "2a", 0, 0, 0], ["Mo", "2d", 0, 0.5, 0.5], ["O", "4g", 0, 0.1596, 0], ["O", "4h", 0, 0.3394, 0.5], ["O", "4i", 0.247, 0, 0.7503], ["O", "4i", 0.255, 0, 0.2534]], "relaxed_in": "r²SCAN+U (U = 1 eV on Cr and 2.7 eV on Mo)", "starting_structure": "a guess, made by putting other elements into another crystal's structure, and relaxing or resizing it with learned potentials"}, "ground_state": {"method": "r²SCAN+U", "program": "our DFT code", "energy_above_hull_meV_per_atom": 0, "band_gap_eV": 1.33, "magnetic_order": "antiferromagnetic"}, "notes_on_the_results": {"notes": ["The d orbitals of Cr and Mo are filled as in the ground state, but neither r²SCAN nor G₀W₀ has a U.", "Other k-points, in another valley or along a flat band, lie so near an edge in energy that whether the gap is direct is too close to tell.", "By their charge within the atoms' spheres, the states at the top are 51% Mo d and 27% O p, and those at the bottom 56% Mo d and 19% O p. In these runs r²SCAN's own gap is 0.56 eV. The electrons' permittivity ε∞, in the RPA on r²SCAN's orbitals, is 5.1 on the finest mesh. The quasiparticles' weights Z are 0.73 at the top and 0.73 at the bottom.", "Convergence: meshes of 2 and 8 k-points, with the screening and the empty bands cut off at 100 eV, put the two edge states 1.56 eV apart. Extrapolating the mesh changes that by 0.00 eV, and extrapolating the basis by +0.08 eV. These steps are numerical, and only their sum is G₀W₀'s gap. The basis's effect was found by G₀W₀ from r²SCAN+U on a coarse mesh, in the chemical cell with parallel spins, with cutoffs of up to 400 eV, and carried to these states by a fit on their orbitals. The gap's numerical error is about ±0.17 eV, mostly from the basis.", "With spin–orbit coupling and the spins along c, the gap is 1.62 eV. The shifts are those of like states in self-consistent r²SCAN+U, at the edges' k-points and others near them in energy. That run has a U of 4 eV, starts from the collinear filling of the d orbitals, and tries no other.", "The basis's effect was found from orbitals whose gap on the coarse mesh is 1.5 eV, far from r²SCAN's. In our tests on three fluorides of Cu and Cr with such a difference, that effect was wrong by up to 0.6 eV, in either direction. The numerical error allows only 0.15 eV for this."]}, "run_times": {"this_property": ["VASP, G₀W₀@r²SCAN quasiparticle energies with ground states in r²SCAN+U and r²SCAN (28 atoms, 2 k-points, 992 bands, 100 eV screening cutoff, spin-polarised): 17 min on 16 vCPUs (AMD EPYC).", "VASP, G₀W₀@r²SCAN quasiparticle energies with ground states in r²SCAN+U and r²SCAN (28 atoms, 2×2×2 k-mesh, 992 bands, 100 eV screening cutoff, spin-polarised): 80 min on 32 vCPUs (AMD EPYC).", "VASP, ground state for G₀W₀, unfinished (14 atoms, 3 k-points): 90 s on 16 vCPUs (AMD EPYC).", "VASP, G₀W₀@r²SCAN+U quasiparticle energies with their ground state (14 atoms, 3 k-points, 496 bands, 100 eV screening cutoff, spin-polarised): 2.5 min on 16 vCPUs (AMD EPYC).", "VASP, G₀W₀@r²SCAN+U quasiparticle energies with their ground state, 2 runs (14 atoms, 3 k-points, spin-polarised): 20 min (1,888 bands, 260 eV screening cutoff) and 67 min (3,520 bands, 400 eV screening cutoff) on 32 vCPUs.", "VASP, r²SCAN+U band energies with and without spin–orbit coupling, including their ground state (28 atoms, 1 k-point, spin-polarised): 33 min on 16 vCPUs (AMD EPYC).", "Together these used 103 vCPU-hours."]}}